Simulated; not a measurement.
{"what": "the O 1s XPS line at a defect", "defect": "La in place of Si", "place": "2.8 Å from the electrode's outer plane at interface 1", "stack": "amorphous SiO₂ between Ru(0001) electrodes with 1.1 more O per nm²", "series": ["XPS lines: Impurities in place of the oxide's cation at interface 1, in a stack of amorphous SiO₂ between Ru(0001) electrodes with 1.1 more O per nm², by the element", "XPS lines: La in place of the oxide's cation at the interface, for amorphous SiO₂ between electrodes, by the electrode"], "model": "The clean cell has 185 atoms and an area of 95 Å², with sides of 9.8 and 9.8 Å. It repeats the electrode and the oxide with no vacuum, so it's a shorted capacitor with two interfaces, whose outer planes of metal are 21.1 Å apart. The electrode is 5 atomic planes of hcp Ru(0001). It has r²SCAN's lattice. The oxide has 1 O atom beyond its formula for each interface. The learned potential PET-MAD melted the oxide and cooled it over 19 ps to its bulk's density, with springs that kept the electrode whole, the silica fully bonded and the layers from mixing. r²SCAN took the lowest of 2 such stacks, tried 14 local disturbances on it (none of the last round lowered it by over 0.06 eV), and relaxed its atoms and period. A later switch of two bonds lowered it by 0.7 eV, and is included. It is one model, and a real interface has many structures. A barrier comes from a straight line through the oxide's inner potentials, extended towards the metal, though in a glass they can bend. ", "method": "XPS binding energies by ΔSCF in VASP 6.6.1, with plane waves to 420 eV and PAW potentials, in the meta-GGA r²SCAN, the meta-GGA LAK and the GGA PBEsol, each self-consistent. A binding energy is the total energy with one core electron taken from one atom, less the ground state's, with the atoms held. The valence electrons relax about the hole. The hole is spherical and has no spin, and the other core electrons are frozen, so there are no multiplets, spin–orbit splittings, satellites or widths. The structures were relaxed beforehand in our DFT code's r²SCAN. The runs have the one k-point (¼, ¼, 0), 0.2 eV of Gaussian smearing and no spin. The electron goes to the Fermi level, so the cell stays neutral. The hole's periodic images are removed by this study's own model of a Gaussian charge between grounded plates, with the oxide's calculated optical permittivity. The metal's electrons screen the hole, partly on its own atom, whose gain is counted in the bands within about 1 eV of the Fermi level. Holes are made only in the metal and within about 5.5 Å of it, since in so small a cell a further one and its images can pull the oxide's conduction band down to the Fermi level. The defect has the lowest form that a search found near its site, from starts that were built by rule or proposed by learned potentials. It's named as it was built, and its bonds show what it became. Only a few of the added and near atoms have a hole. Most near ones were picked for a bond to an added atom or for the largest change of their potential in our DFT code, so they aren't typical. The Fermi level sets its charge. Its own images are removed by that model too, with the static permittivity and a charge that is fitted to the far atoms' levels. The PAW files are La, O, Ru_sv and Si_GW. Where mixing didn't settle, a run went on by direct minimisation, and any error from FEXCP is that first try's.", "known_errors": "Against measurements, this study's HSE06 values (r²SCAN's at metals) were off on average by 0.32 eV (28.4%) in 55 shifts of atoms at interfaces or defects (with the right sign in 50 of the 51 of 0.3 eV or more), 0.33 eV (12.1%) in 16 shifts between layers (with the right sign in 16 of the 16 of 0.3 eV or more) and 0.42 eV (42% of a typical shift of 1 eV) in 38 lines counted from another element's or from a metal's Fermi level. Our marks are 25% with nine right signs in ten for each of the first two groups, and 0.5 eV for the third. By those, the first misses. Without GeO₂'s values, whose miss led us to change Ge's PAW file, the first group was 0.29 eV (26.6%) off, and the first misses. 49 more measured values have no calculated one. A measured peak's assignment to a bonding is itself often inferred, and some were measured on another shell, as Ga's and Ge's 3d. Of the shifts in the first two groups, O's 12 were 0.50 eV (32.1%) off. As a test of the frozen core, HSE06's shifts between gas molecules were set against all-electron ΔSCF in PySCF: O 1s was, on average over 15 shifts, 0.02 eV (1%) off. The oxide's binding energies include this model's interface dipole, and are probably too high: against 18 measurements, such stacks' barriers for electrons in our DFT code's HSE06 were 0.8 eV off on average (25%) with oxidised interfaces and 1.3 eV (42%) with stoichiometric ones, mostly too low. In r²SCAN, in two stacks on Ru, a 4 × 4 mesh of k-points lowered the metal's line by 0.12 to 0.13 eV, which can be most of a metal atom's shift, and six of the oxide's by up to 0.06 eV (6% of a shift of 1 eV). In four stacks, twice the area moved eight of the oxide's lines by −0.07 to +0.12 eV. It raised most those whose hole draws part of an electron into the oxide, as happens where the barrier is low. ", "notes": ["No hole was made on La, as in tests that pulled its empty 4f shell under the filled levels, and didn't converge."], "conventions": "A shift is positive where the binding energy is higher, and counts from a layer's mean line in the clean stack: O 1s from that of the amorphous SiO₂. A mean line is that of the layer's regular inner atoms, with their mean initial state and the mean screening of up to three of them. In the oxide they are those 3 to 5.5 Å from the metal, which screens them more than it would a thick film, and so unevenly that this zero is uncertain by a few tenths of an eV. A shift's initial-state part is that of the core's Kohn–Sham level in the ground state, and its final-state part is the rest, which comes from how the hole is screened. Each binding energy is calculated as a difference from the same line in a gas, and put on an absolute scale by the measured O 1s at 539.9 eV in H₂O (as given in Huang, J. Chem. Theory Comput., 20, 7990, 2024). A shift uses no measured value. Bader charges are our DFT code's, in r²SCAN, without the hole. Atoms keep their numbers in the clean stack. A depth counts from the plane that divides two layers, which an interface's own atoms can lie on either side of. Added atoms follow the last. A change is an atom's binding energy with the defect, less its own in the clean stack. Places in Å count from the defect's centre, with z across the layers.", "mean_lines_of_the_clean_stack": [{"line": "O 1s", "layer": "amorphous SiO₂", "inner_atoms": 19, "of_which_a_hole_counts_in_the_mean": 3, "shift_eV": "the zero", "standard_deviation_of_their_initial_state_shifts_in_PBEsol_eV": 0.19, "part of the line that is screening by the other layers, in the continuum model, eV": -0.68}], "the_same_atoms_in_the_clean_stack": [{"atom": "O139", "place": "3.4 Å into the amorphous SiO₂ from the electrode's outer plane at interface 1", "bonds_angstrom": {"Si122": 1.608, "Si127": 1.638}, "bond_angles_degrees": [149], "bader_charge": -1.69, "O 1s shift, eV": {"PBEsol": -0.09}, "parts_of_PBEsol's_shift_eV": {"initial_state": -0.11, "final_state": 0.02}, "O 1s binding energy from the Fermi level, eV": {"r²SCAN": 532.14, "PBEsol": 532.15}, "its_gain_of_electrons_with_the_hole_in_r²SCAN": 0.0}, {"atom": "O184", "place": "3.8 Å into the amorphous SiO₂ from the electrode's outer plane at interface 1", "bonds_angstrom": {"Si104": 1.601, "Si127": 1.621}, "bond_angles_degrees": [157], "bader_charge": -1.68, "O 1s shift, eV": {"PBEsol": -0.09}, "parts_of_PBEsol's_shift_eV": {"initial_state": -0.2, "final_state": 0.11}, "O 1s binding energy from the Fermi level, eV": {"r²SCAN": 532.13, "LAK": 532.22, "PBEsol": 532.14}, "its_gain_of_electrons_with_the_hole_in_r²SCAN": 0.0}], "with_the_defect": [{"place": "2.8 Å into the amorphous SiO₂ from the electrode's outer plane at interface 1", "new_bonds_angstrom": {"Ru67–O181": 2.05, "Ru68–O181": 2.06, "O86–La186": 2.91, "O139–La186": 2.25, "O165–La186": 2.4, "O181–La186": 2.61, "O184–La186": 2.19}, "atoms_with_a_hole": [{"atom": "O139", "which": "bonded to the added La", "place": "3.5 Å into the amorphous SiO₂ from the electrode's outer plane at interface 1", "bonds_angstrom": {"Si122": 1.577, "La186": 2.254}, "bond_angles_degrees": [110], "bader_charge": -1.54, "O 1s shift, eV": {"PBEsol": -2.0}, "parts_of_PBEsol's_shift_eV": {"initial_state": -1.51, "final_state": -0.49}, "O 1s binding energy from the Fermi level, eV": {"r²SCAN": 530.14, "LAK": 530.21, "PBEsol": 530.23}, "its_gain_of_electrons_with_the_hole_in_r²SCAN": 0.0, "change_eV": {"r²SCAN": -1.99, "LAK": -2.02, "PBEsol": -1.92}, "parts_of_PBEsol's_change_eV": {"initial_state": -1.4, "final_state": -0.52}}, {"atom": "O184", "which": "bonded to the added La", "place": "3.7 Å into the amorphous SiO₂ from the electrode's outer plane at interface 1", "bonds_angstrom": {"Si104": 1.573, "La186": 2.19}, "bond_angles_degrees": [148], "bader_charge": -1.54, "parts_of_PBEsol's_shift_eV": {"initial_state": -1.54, "final_state": -0.41}, "O 1s binding energy from the Fermi level, eV": {"r²SCAN": 530.19, "LAK": 530.26, "PBEsol": 530.28}, "its_gain_of_electrons_with_the_hole_in_r²SCAN": 0.0, "change_eV": {"r²SCAN": -1.94, "LAK": -1.96, "PBEsol": -1.86}, "parts_of_PBEsol's_change_eV": {"initial_state": -1.34, "final_state": -0.52}}], "near_atoms_angstrom": {"La186": [0.0, 0.0, 0.0], "O184": [-1.97, 0.15, 0.94], "O139": [1.91, 0.96, 0.71], "O165": [-0.91, 1.72, -1.4], "O181": [1.24, -1.69, -1.55], "O86": [0.71, 0.19, 2.81], "Si122": [2.23, 0.51, 2.19], "Ru71": [-0.28, -1.33, -2.87], "Ru70": [0.46, 1.36, -2.92], "Ru74": [-2.04, 0.67, -2.84], "Si104": [-2.93, 0.92, 1.93], "Ru67": [2.45, -0.57, -2.79], "O88": [3.08, -0.9, 2.25], "O178": [-0.49, -2.13, 3.47], "Si153": [0.16, -0.69, 4.05], "O94": [-2.36, 0.83, 3.44], "O113": [-3.08, 2.51, 1.54]}, "PBEsol's initial-state changes of the near atoms' lines, with no hole, eV": {"O184 1s": -1.34, "O139 1s": -1.4, "O165 1s": 0.34, "O181 1s": 1.73, "O86 1s": 0.21, "Si122 2p": -0.73, "Ru71 3d": -0.23, "Ru70 3d": -0.04, "Ru74 3d": 0.07, "Si104 2p": -0.89, "Ru67 3d": 0.22, "O88 1s": -0.38, "O178 1s": 0.03, "Si153 2p": 0.03, "O94 1s": -0.26, "O113 1s": -0.35}}], "agreement_of_the_functionals_on_the_changes": {"margin": 0.1, "all methods": {"on_each_atom's_sign": {"agree": 2, "disagree": 0}, "on_each_pair's_order": {"agree": 0, "disagree": 0, "too_close_to_tell": 1}}, "LAK against r²SCAN": {"on_each_atom's_sign": {"agree": 2, "disagree": 0}, "on_each_pair's_order": {"agree": 0, "disagree": 0, "too_close_to_tell": 1}, "mean_difference": -0.025, "mean_absolute_difference_as_percent_of_the_mean_size": 1.3, "mean_absolute_difference_in_changes_between_atoms_as_percent_of_their_mean_size": null}, "PBEsol against r²SCAN": {"on_each_atom's_sign": {"agree": 2, "disagree": 0}, "on_each_pair's_order": {"agree": 0, "disagree": 0, "too_close_to_tell": 1}, "mean_difference": 0.075, "mean_absolute_difference_as_percent_of_the_mean_size": 3.8, "mean_absolute_difference_in_changes_between_atoms_as_percent_of_their_mean_size": null}}, "median minutes for one hole on 32 CPUs, with each functional starting from the last one's orbitals": {"PBEsol": 10.3, "r²SCAN": 5.6, "LAK": 8.6}, "run_times": ["single points of the ground state in VASP, in PBEsol, then r²SCAN, then LAK, 2 runs (185 atoms): 2,070 to 3,720 s each on 32 vCPUs (AMD EPYC, Intel Xeon).", "single points with a core hole in VASP, in PBEsol, then r²SCAN, then LAK, 6 runs (185 atoms): 1,087 to 2,143 s each on 32 vCPUs (AMD EPYC, Intel Xeon)."]}